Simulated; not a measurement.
{"material": "amorphous SiO₂/largely crystalline HfO₂ with an oxide layer of Th", "family": "dipole layers between amorphous silica and largely crystalline hafnia", "design": {"dopant": "Th", "codopant": null, "share": 50}, "added_cations_1e14_per_cm2": {"Th": 7.26}, "method": "Learned potentials made this structure. NEP89 quenched the two films, and PET-MAD relaxed them, and then, with every mass set to 25 u, melted the middle of the stack at 5000 K, held it at 3200 K for 4.5 ps, cooled it to 1400 K in 9 ps and then to 100 K, and relaxed it. r²SCAN at 500 eV (PAW, Γ point, dipole correction) then relaxed it for up to 12 steps, towards 0.12 eV/Å. Atoms tagged 0 stayed where the potentials put them, and those tagged 2 moved as one body. The undoped stacks' and crystalline oxides' values were calculated beforehand in the DFT code, with the same PAW files. A threshold shift is the vacuum step of a blank, which is the same stack with a layer of HfO₂, less this stack's.", "check_against_measurements": "This method missed its check: for six elements, differences between mean shifts were 0.32 V off, where 0.25 was allowed and predicting no change gives 0.44. That supports a large change's direction, and not its size. The other quantities are unchecked. No measured shift was compared for Th.", "limits": "There is no silicon channel, gate metal or fixed charge, and the layer was put at the interface by hand. The potentials have no explicit long-range electrostatics. PET-MAD's energies favour large dipoles more than r²SCAN's do, so it probably exaggerates differences between layers. The slab's free faces can set its gap. The melt's height is fixed by an assumed volume for each oxide, which the added thickness mostly repeats.", "note": "This is one small glass. Its step scatters from glass to glass by 0.6 to 1.2 V, depending on the layer, so only the mean of many is a prediction. A state's shares are as the DFT code divides it among the atoms, and another division would give other shares.", "zero_of_the_shifts": "The blank only adds HfO₂ to HfO₂, which should shift nothing, yet its vacuum step lies 0.26 ± 0.05 V from that of the stack with no layer, for an unknown cause. So the zero of these shifts is unsure by about that much, and those from the blank were mostly more negative than the measured ones.", "threshold_shift_of_all_cells_V": {"mean": -0.469, "standard_error": 0.066, "cells": 127, "mean_from_the_stack_with_no_layer": -0.197}, "r2SCAN": {"vacuum_step_hafnia_less_silica_eV": -0.428, "slab_gap_eV": 4.144, "highest_filled_state_shares": {"O": 0.94, "Si": 0.0, "Hf": 0.03, "Th": 0.03}, "lowest_empty_state_shares": {"O": 0.58, "Si": 0.11, "Hf": 0.04, "Th": 0.27}, "threshold_shift_V": -0.319, "largest_force_left_eV_per_angstrom": 0.15, "dopants": {"Th": {"effective_coordination_number": 5.83, "oxygen_bond_angstrom": 2.341, "share_of_its_oxygens_on_Si": 0.41, "share_of_its_oxygens_on_Hf": 0.59}}, "Si_O_Si_bridges": 40, "oxygens_on_one_Si": 16, "O_O_bonds": 0}, "structure_from_the_learned_potentials": {"cell_angstrom": [10.5, 10.5, 30.0], "elements": "O Si Si O Si Si O O O O O O O O Si Si O Si O O Si O Si O O O O O O O O O Si Si Si Si O Si O O O O O O O O O Si Si Si O O Si O Si Si Si O O Si O Si O O O O O O O O Si O O O O Hf O Hf Hf O O Hf O O Hf O O O O O O O O O Hf O O O O Hf Hf O Hf Hf Hf O O Hf O Hf O O Hf Hf Hf O Hf O Hf Hf O Hf O O O O O O O O O O O O Hf O O Hf O O Hf Hf O O O O Th Th O O O O O O O O O O Th O Th Th O Th O Th O Th", "tags": "001111010100100111101010100001111000001110011111100001000101111000001001212112212111211222221112121212211222212222211212111111122121111222211212111111111111111111111111", "positions_angstrom": [[3.792, 8.636, 7.842], [7.759, 6.128, 6.109], [9.656, 0.736, 9.364], [0.098, 0.324, 13.05], [10.185, 8.923, 8.852], [6.233, 8.561, 16.181], [2.529, 9.743, 5.912], [4.374, 4.938, 10.032], [0.84, 8.974, 7.716], [9.728, 7.409, 9.12], [9.82, 1.981, 8.244], [0.315, 0.647, 6.224], [0.317, 10.069, 9.939], [5.934, 2.507, 5.818], [5.158, 8.145, 8.583], [9.13, 0.682, 12.36], [0.425, 8.453, 15.848], [3.182, 1.104, 9.244], [2.86, 2.309, 15.429], [5.305, 6.587, 8.2], [2.837, 2.831, 11.701], [7.894, 6.068, 7.72], [5.398, 3.983, 10.895], [7.062, 10.428, 5.772], [6.257, 2.946, 9.99], [6.581, 5.103, 5.66], [7.075, 1.338, 7.97], [5.059, 8.904, 5.535], [7.426, 7.683, 5.7], [5.186, 8.404, 10.159], [6.826, 10.02, 16.302], [6.115, 0.377, 10.392], [8.049, 5.414, 11.666], [0.003, 4.905, 6.247], [1.467, 10.311, 6.997], [2.9, 5.617, 6.042], [6.392, 8.9, 7.84], [5.436, 4.038, 6.126], [4.439, 3.196, 11.926], [7.088, 7.8, 14.987], [9.112, 1.269, 10.789], [0.161, 3.307, 6.094], [8.515, 2.015, 5.921], [6.436, 4.958, 11.7], [3.446, 5.282, 14.568], [0.221, 3.18, 14.023], [2.687, 2.347, 10.133], [9.102, 3.31, 13.786], [6.077, 1.525, 9.228], [7.073, 1.446, 6.352], [10.377, 5.223, 7.846], [4.625, 1.343, 8.55], [3.629, 8.592, 6.206], [8.651, 5.279, 10.128], [6.535, 8.962, 6.201], [9.963, 1.967, 6.624], [4.356, 5.309, 8.465], [4.12, 0.291, 16.998], [9.2, 5.596, 5.526], [3.659, 1.796, 16.74], [3.455, 10.358, 10.298], [4.966, 9.845, 10.904], [8.951, 9.978, 8.537], [1.372, 5.433, 5.574], [4.016, 4.548, 5.454], [2.956, 5.472, 7.667], [5.168, 4.098, 7.741], [2.117, 0.875, 8.071], [8.49, 3.605, 15.257], [3.246, 7.139, 5.634], [9.157, 5.873, 8.699], [8.51, 1.899, 13.236], [4.283, 7.479, 24.546], [2.407, 1.609, 12.661], [0.786, 10.293, 24.501], [5.481, 0.76, 20.708], [2.837, 2.523, 17.961], [0.785, 3.674, 23.011], [4.286, 8.925, 23.024], [0.873, 3.956, 20.929], [6.037, 5.088, 22.529], [2.337, 2.859, 19.907], [0.095, 2.97, 18.794], [7.676, 8.582, 20.889], [4.284, 3.673, 23.013], [0.622, 7.882, 12.614], [1.993, 4.184, 11.888], [6.037, 10.338, 22.539], [0.784, 5.039, 24.486], [7.783, 10.293, 24.5], [7.787, 5.04, 24.486], [2.535, 5.087, 22.53], [2.286, 6.709, 16.807], [7.178, 6.316, 19.562], [2.446, 9.961, 20.147], [7.782, 2.235, 24.542], [6.14, 10.128, 19.252], [7.782, 7.48, 24.544], [7.844, 3.951, 20.867], [6.034, 6.335, 24.116], [0.02, 0.824, 18.451], [4.283, 2.233, 24.544], [0.785, 8.927, 23.026], [9.803, 3.266, 16.799], [0.159, 6.554, 16.492], [2.536, 2.559, 22.728], [9.535, 7.812, 22.734], [7.785, 8.926, 23.024], [9.534, 10.339, 22.544], [5.914, 4.588, 20.27], [6.034, 7.812, 22.733], [2.534, 10.34, 22.541], [9.534, 6.334, 24.116], [9.533, 1.092, 24.125], [2.534, 6.335, 24.116], [4.137, 3.722, 20.895], [9.583, 4.427, 19.954], [0.785, 2.235, 24.54], [9.542, 8.188, 20.225], [6.034, 1.088, 24.122], [4.404, 9.212, 20.923], [7.126, 5.836, 17.515], [8.713, 1.597, 17.704], [0.756, 4.588, 16.578], [3.628, 1.158, 20.234], [4.738, 6.48, 20.423], [2.871, 8.199, 19.088], [9.534, 2.56, 22.73], [4.289, 10.291, 24.498], [2.564, 4.819, 19.003], [4.286, 5.039, 24.486], [4.71, 8.308, 15.577], [10.271, 6.357, 19.716], [10.263, 6.211, 14.575], [5.979, 8.021, 19.826], [9.535, 5.087, 22.528], [6.033, 2.56, 22.729], [7.783, 3.674, 23.011], [2.535, 7.813, 22.734], [6.171, 2.295, 19.688], [1.292, 1.509, 14.507], [2.534, 1.09, 24.123], [9.576, 9.609, 18.945], [0.785, 7.479, 24.545], [8.326, 9.812, 12.546], [5.03, 2.688, 16.648], [1.6, 5.778, 13.312], [5.184, 6.658, 14.015], [8.54, 4.374, 18.088], [6.186, 7.815, 17.694], [2.219, 10.143, 14.578], [5.728, 5.652, 15.931], [8.893, 4.389, 12.591], [4.614, 9.616, 12.424], [0.362, 1.484, 16.367], [1.116, 1.112, 20.186], [0.901, 8.694, 20.916], [1.704, 10.246, 18.203], [2.596, 8.947, 16.614], [8.057, 6.842, 12.397], [2.243, 9.504, 12.478], [2.455, 6.435, 20.406], [8.803, 6.817, 17.057], [9.211, 8.24, 13.85], [5.474, 4.759, 18.347], [3.561, 4.75, 16.868], [3.217, 7.385, 13.057], [6.591, 1.28, 17.604]]}, "structure_after_r2SCAN": {"cell_angstrom": [10.5, 10.5, 30.0], "elements": "O Si Si O Si Si O O O O O O O O Si Si O Si O O Si O Si O O O O O O O O O Si Si Si Si O Si O O O O O O O O O Si Si Si O O Si O Si Si Si O O Si O Si O O O O O O O O Si O O O O Hf O Hf Hf O O Hf O O Hf O O O O O O O O O Hf O O O O Hf Hf O Hf Hf Hf O O Hf O Hf O O Hf Hf Hf O Hf O Hf Hf O Hf O O O O O O O O O O O O Hf O O Hf O O Hf Hf O O O O Th Th O O O O O O O O O O Th O Th Th O Th O Th O Th", "tags": "001111010100100111101010100001111000001110011111100001000101111000001001212112212111211222221112121212211222212222211212111111122121111222211212111111111111111111111111", "positions_angstrom": [[3.792, 8.636, 7.842], [7.759, 6.128, 6.109], [9.574, 0.736, 9.314], [-0.2, 0.461, 12.926], [10.161, 8.924, 8.822], [5.979, 9.138, 15.658], [2.529, 9.743, 5.912], [4.28, 4.934, 10.011], [0.84, 8.974, 7.716], [9.74, 7.41, 9.1], [9.82, 1.981, 8.244], [0.315, 0.647, 6.224], [0.242, 10.082, 9.934], [5.934, 2.507, 5.818], [5.158, 8.145, 8.583], [8.834, 0.716, 12.219], [0.41, 8.574, 15.561], [3.184, 1.164, 9.216], [2.726, 2.598, 14.874], [5.305, 6.587, 8.2], [2.68, 2.925, 11.534], [7.894, 6.068, 7.72], [5.28, 3.964, 10.884], [7.062, 10.428, 5.772], [6.192, 2.957, 9.998], [6.581, 5.103, 5.66], [7.075, 1.338, 7.97], [5.059, 8.904, 5.535], [7.426, 7.683, 5.7], [5.165, 8.422, 10.153], [6.649, 10.577, 15.724], [6.113, 0.378, 10.373], [7.859, 5.51, 11.611], [0.003, 4.905, 6.247], [1.467, 10.311, 6.997], [2.9, 5.617, 6.042], [6.392, 8.9, 7.84], [5.436, 4.038, 6.126], [4.284, 3.183, 11.878], [6.776, 8.375, 14.451], [8.929, 1.308, 10.651], [0.161, 3.307, 6.094], [8.515, 2.015, 5.921], [6.271, 5.011, 11.619], [3.33, 5.82, 14.207], [-0.195, 3.214, 14.016], [2.671, 2.486, 9.948], [8.706, 3.314, 13.647], [6.07, 1.536, 9.23], [7.073, 1.446, 6.352], [10.377, 5.223, 7.846], [4.625, 1.343, 8.55], [3.629, 8.592, 6.206], [8.583, 5.347, 10.122], [6.535, 8.962, 6.201], [9.963, 1.967, 6.624], [4.356, 5.309, 8.465], [3.998, 0.685, 16.492], [9.2, 5.596, 5.526], [3.578, 2.182, 16.188], [3.462, 10.433, 10.293], [4.962, 9.87, 10.91], [8.946, 9.969, 8.444], [1.372, 5.433, 5.574], [4.016, 4.548, 5.454], [2.956, 5.472, 7.667], [5.168, 4.098, 7.741], [2.117, 0.875, 8.071], [8.088, 3.581, 15.123], [3.246, 7.139, 5.634], [9.157, 5.873, 8.699], [8.121, 1.949, 13.016], [4.366, 8.06, 23.966], [2.114, 1.639, 12.313], [0.868, 10.874, 23.921], [5.61, 1.303, 20.092], [2.839, 2.953, 17.434], [0.868, 4.254, 22.431], [4.368, 9.506, 22.444], [0.958, 4.578, 20.348], [6.12, 5.669, 21.949], [2.451, 3.359, 19.396], [0.165, 3.49, 18.266], [7.724, 9.141, 20.34], [4.367, 4.254, 22.433], [0.354, 8.018, 12.405], [1.81, 4.239, 11.754], [6.12, 10.919, 21.959], [0.867, 5.62, 23.906], [7.865, 10.874, 23.92], [7.87, 5.621, 23.906], [2.618, 5.668, 21.95], [2.166, 7.054, 16.775], [7.323, 6.939, 18.912], [2.544, 10.519, 19.692], [7.865, 2.816, 23.962], [6.214, 10.686, 18.626], [7.865, 8.061, 23.965], [7.965, 4.527, 20.227], [6.117, 6.916, 23.536], [0.01, 1.311, 18.135], [4.366, 2.814, 23.964], [0.868, 9.508, 22.446], [9.921, 3.608, 16.247], [0.082, 6.746, 16.371], [2.618, 3.139, 22.149], [9.618, 8.393, 22.154], [7.867, 9.507, 22.445], [9.616, 10.92, 21.964], [6.01, 5.108, 19.676], [6.117, 8.393, 22.153], [2.617, 10.92, 21.962], [9.617, 6.915, 23.536], [9.616, 1.672, 23.545], [2.617, 6.916, 23.536], [4.271, 4.245, 20.351], [9.71, 4.965, 19.326], [0.867, 2.816, 23.961], [9.568, 8.652, 19.682], [6.117, 1.669, 23.543], [4.531, 9.788, 20.385], [7.125, 6.449, 16.866], [8.745, 2.182, 17.396], [0.962, 4.887, 15.991], [3.736, 1.695, 19.677], [4.841, 6.985, 19.782], [3.089, 8.786, 18.636], [9.616, 3.141, 22.15], [4.371, 10.872, 23.918], [2.754, 5.219, 18.519], [4.368, 5.62, 23.906], [4.463, 8.726, 15.149], [10.408, 6.916, 18.884], [10.104, 6.337, 14.376], [6.03, 8.592, 19.239], [9.618, 5.668, 21.949], [6.116, 3.14, 22.15], [7.866, 4.255, 22.432], [2.618, 8.394, 22.154], [6.254, 2.853, 19.08], [1.136, 1.624, 14.202], [2.617, 1.671, 23.544], [9.532, 10.079, 18.459], [0.867, 8.06, 23.965], [8.093, 9.828, 12.328], [4.921, 3.116, 16.023], [1.394, 5.978, 13.078], [5.072, 7.201, 13.421], [8.969, 5.219, 17.309], [6.089, 8.342, 17.132], [2.021, 10.298, 14.238], [5.728, 6.141, 15.353], [8.671, 4.464, 12.519], [4.662, 9.574, 12.419], [0.385, 1.719, 16.102], [1.19, 1.682, 19.783], [0.941, 9.199, 20.342], [1.646, 10.674, 17.864], [2.488, 9.278, 16.318], [7.751, 6.932, 12.317], [1.927, 9.584, 12.164], [2.545, 6.946, 19.757], [8.642, 7.526, 16.164], [9.041, 8.357, 13.854], [5.681, 5.185, 17.743], [3.61, 5.182, 16.366], [2.929, 7.578, 12.404], [6.65, 1.91, 16.938]]}, "run_times": ["melt and quench of 2 cells with the learned potential PET-MAD, 64 runs (168 atoms): 2,776 to 5,001 s each on 4 vCPUs (AMD EPYC, Intel Xeon).", "r²SCAN relaxation, 127 runs (168 atoms): 162 to 802 s each on 16 vCPUs (AMD EPYC, Intel Xeon).", "HSE06 single point, 4 runs (168 atoms): 509 to 933 s each on 16 vCPUs (AMD EPYC, Intel Xeon)."]}